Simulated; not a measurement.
{"formula": "BaAgS5", "space_group": "C2/c", "property": "relaxed structure and formation energy", "method": {"name": "r²SCAN+rVV10", "program": "dft"}, "notes": ["A learned potential took the relaxation's first steps, and DFT finished it. No distortion of lower symmetry was looked for, except any that an order of spins or orbitals brings, so the crystal may be unstable against one.", "The hull is built from a list of measured and predicted phases of these elements, in the same method. Most of those were relaxed by a learned potential and then loosely by DFT, which in a few left the potential's cell as it was.", "In our tests the cohesive energies of 22 transition metals missed by 0.4 eV per atom on average, and a compound carries its elements' errors in proportion.", "A label such as S1 counts that element's sites, in the structure's order.", "The formation energy is relative to fcc Ag, bcc Ba and orthorhombic S₈.", "Our list of phases has no other structure of this formula, so none was compared.", "r²SCAN+rVV10 puts Cu's and Ag's filled d levels too high, so such a compound's gap is typically 0.6 to 1.1 eV too narrow, and can close."], "caution": "Some of these results are doubtful; see the notes after them.", "values": {"formation_energy_eV_per_atom": -0.682, "energy_above_hull_meV_per_atom": 113, "cohesive_energy_eV_per_atom": 3.65, "band_gap_eV": 0.0, "states_at_fermi_level_per_eV_per_atom": 0.15, "unenhanced_sommerfeld_coefficient_mJ_per_K2_per_mol_of_atoms": 0.35, "density_g_per_cm3": 3.98, "volume_Å3_per_atom": 24.17, "magnetic_order": "none", "dimensions_of_bonding": 3, "is_polar": false, "nearest_neighbours_Å": {"S–S": 2.02, "Ag–S": 2.38, "Ba–S": 3.21}, "neighbours": {"Ag": "6 S (2 at 2.38, 2 at 2.97 and 2 at 3.14 Å, the nearest two 180° apart) [2 more S at 3.43 Å]", "Ba": "12 S at 3.21 to 4.09 Å [2 more S at 4.26 Å]", "S1": "2 S at 2.02 Å (111° apart), 2 Ag at 2.97 Å and 1 Ba at 3.56 Å", "S2": "1 S at 2.02 Å, 1 Ag at 3.14 Å and 2 Ba at 3.23 and 3.27 Å", "S3": "1 S at 2.09 Å, 1 Ag at 2.38 Å (S–S–Ag 104°) and 3 Ba (2 at 3.21 and 1 at 4.09 Å)"}, "lowest_mixture_of_other_formulas": [{"formula": "BaS3", "space_group": "P-42_1m", "share_of_atoms": 0.571, "formation_energy_eV_per_atom": -1.321, "structure_is_from": "the Materials Project"}, {"formula": "AgS2", "space_group": "Pa-3", "share_of_atoms": 0.429, "formation_energy_eV_per_atom": -0.093, "structure_is_by_analogy": true}], "energy_above_that_mixture_meV_per_atom": 113}, "structure": {"cell": {"a": 8.508, "b": 7.474, "c": 11.29, "beta": 109.5}, "sites": [["Ag", "4c", 0.25, 0.25, 0], ["Ba", "4e", 0, 0.15, 0.25], ["S", "4e", 0, 0.674, 0.25], ["S", "8f", 0.1104, 0.4793, 0.6524], ["S", "8f", 0.1282, 0.022, 0.5378]], "relaxed_in": "r²SCAN+rVV10", "before_relaxation": {"source": "a calculated one from the Alexandria database", "space_group": "C2/c", "cell": {"a": 8.702, "b": 7.679, "c": 11.469, "beta": 108.2}, "sites": [["Ag", "4c", 0.25, 0.25, 0], ["Ba", "4e", 0, 0.1445, 0.25], ["S", "4e", 0, 0.6602, 0.25], ["S", "8f", 0.1177, 0.4885, 0.6588], ["S", "8f", 0.1255, 0.018, 0.5347]]}}, "notes_on_the_results": {"notes": ["The states at the Fermi level are averaged over about 0.1 eV. Its bands overlap so little that this average may be what gives it most of them, so they and the Sommerfeld coefficient are only rough.", "Through its 6 S, Ag shares faces with 2 Ba, edges with 4 Ba, and corners with 2 Ag (Ag–S–Ag 158°). Through its 12 S, Ba shares faces with 2 Ag, edges with 4 Ag and 8 Ba, and corners with 2 Ba.", "No lower state came from starting with parallel spins.", "It has no gap, as the valence and conduction bands overlap, by at least 0.16 eV."], "on_the_method": {"known_error": "On compounds with a large volume per atom in our tests, it missed measured formation enthalpies by 0.06 eV per atom and volumes by 1.7% on average. Its competing phases and elements may have used any of our builds. Put on one zero, their energies agreed within 0.13 meV per atom in nine of ten, but about one magnetic run in fifty ended in another state."}}, "run_times": {"relaxation_and_ground_state": ["The learned potential PET-MAD, first guess at the structure, which DFT may not use (14 atoms): 12 s on 4 vCPUs (AMD EPYC).", "r²SCAN+rVV10 single point (14 atoms, 30 k-points, spin-polarised): 17 s on 4 vCPUs (AMD EPYC).", "r²SCAN+rVV10 single point, 4 runs (14 atoms): from 8 s (96 k-points, light settings) to 16 s (300 k-points) on 16 vCPUs (AMD EPYC), summing to 43 s.", "r²SCAN+rVV10 relaxation (14 atoms, 120 k-points, 8 steps): 20 s on 16 vCPUs (AMD EPYC).", "r²SCAN+rVV10 single point with band energies, 3 runs (14 atoms, 147 k-points): from 9 s (bands at 19 k-points) to 12 s (bands at 166 k-points) on 16 vCPUs (AMD EPYC), summing to 31 s.", "Together these used 27 vCPU-minutes."]}}